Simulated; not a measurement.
{"formula": "WFe2Pt", "space_group": "P4/mmm", "property": "Bader charges", "method": {"name": "r²SCAN, with Bader's analysis of the density", "program": "our DFT code", "known_error": "In our tests on over 100 crystals, our DFT code's and VASP's mean charges of an element differed by 0.01 e in the median, and by about 0.3 e at most, in perchlorates, where our DFT code's match a calculation with all the electrons."}, "notes": ["A Bader charge is not an oxidation state: in a salt it's usually smaller, and in an alloy it also counts how the atoms share the space.", "Our own script averages the atoms' charges, and gives any maximum of the density on a bond between two like atoms of a non-metal or metalloid to those atoms.", "Electrons between the atoms, as in an electride, count as an atom's unless the density has a maximum there.", "The values leave out spin–orbit coupling.", "The remaining notes are on the crystal's structure and ground state.", "r²SCAN puts the magnetic metals Cr, Fe and Co too low in energy beside many of their compounds, so one that has been made can seem unstable, most of all where that element is among its competing phases.", "r²SCAN can give a metal moments that are too large, or that the real one lacks, and can choose the wrong order."], "structure": {"cell": {"a": 3.927, "c": 3.487}, "sites": [["W", "1a", 0, 0, 0], ["Fe", "2e", 0, 0.5, 0.5], ["Pt", "1c", 0.5, 0.5, 0]], "relaxed_in": "r²SCAN", "starting_structure": "a calculated one from the Alexandria database"}, "values": {"mean_charges_e": {"W": 0.64, "Fe": 0.29, "Pt": -1.23}, "mean_basin_volumes_Å3": {"W": 14.5, "Fe": 10.5, "Pt": 18.2}}, "ground_state": {"method": "r²SCAN", "program": "our DFT code", "energy_above_hull_meV_per_atom": 195, "magnetic_order": "antiferromagnetic"}, "run_times": {"this_property": ["Our DFT code, r²SCAN single point with Bader charges (8 atoms, 810 k-points, spin-polarised): 25 s on 4 vCPUs (AMD EPYC)."]}}